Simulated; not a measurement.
{"series": "CHCCHCHCCH*, on the clean faces of conductors", "what_changes": "the face", "about": "These values are gathered from the members' own records, and the series may have further members that aren't given here. A pair of members is compared in the methods that have both. The methods disagree on it if two put it in opposite orders, each by more than any stated margin, and it's otherwise too close to tell if one is within that margin. Signs are counted likewise. A percentage is null where the mean size is within the margin. Agreement between methods doesn't show that they're right.", "quantities": [{"quantity": "the energy of CHCCHCHCCH(g) → CHCCHCHCCH*, in eV", "methods_and_checks": ["Plane-wave PAW DFT. rev-vdW-DF2 made the structures and vibrations, from starts that learned potentials proposed, and r²SCAN+rVV10, optB88-vdW and RPBE are single points on those structures. optB88-vdW is close kin to rev-vdW-DF2, so their agreement shows little, and RPBE has no dispersion, so it binds large fragments too weakly. A star marks what is adsorbed. Each fragment is alone in its cell on a clean face, where a film that grows is crowded and rough. Energies are electronic, with no zero-point energy unless they say so. Against 9 binding energies of H, O and small molecules on Ru, Rh and Ir, derived from measurements, the mean absolute error was 0.33 eV (29% of the mean size) in rev-vdW-DF2, 0.49 (43%) in r²SCAN+rVV10, 0.33 (29%) in optB88-vdW and 0.29 (25%) in RPBE. In rev-vdW-DF2, all of them were too strong. RPBE's error is mostly that of NH₃ and two alkanes, which it binds too weakly or not at all. In rev-vdW-DF2, 7 differences between them of over 0.2 eV (0.61 on average) were 25% off, and 100% had the right sign. So rev-vdW-DF2 missed our pass mark (0.2 eV and 25%, with differences under 50% off and 85% right in sign). Trends between faces are barely tested. No measured case had a halogen, a precursor or a large ligand, or was on Mo or a compound."], "members": [{"member": "Mo(111)", "rev-vdW-DF2": -7.32, "r²SCAN+rVV10": -7.89, "optB88-vdW": -6.81, "RPBE": -5.3}, {"member": "Rh(100)", "rev-vdW-DF2": -6.66, "r²SCAN+rVV10": -7.37, "optB88-vdW": -6.3, "RPBE": -4.73}, {"member": "Ru(10-11)", "rev-vdW-DF2": -6.84, "r²SCAN+rVV10": -7.49, "optB88-vdW": -6.36, "RPBE": -4.9}, {"member": "W(110)", "rev-vdW-DF2": -8.61, "r²SCAN+rVV10": -9.46, "optB88-vdW": -8.24, "RPBE": -7.05}], "agreement": {"margin": 0.05, "all methods but RPBE": {"on_each_member's_sign": {"agree": 4, "disagree": 0}, "on_each_pair's_order": {"agree": 6, "disagree": 0}}, "all methods": {"on_each_member's_sign": {"agree": 4, "disagree": 0}, "on_each_pair's_order": {"agree": 6, "disagree": 0}}, "r²SCAN+rVV10 against rev-vdW-DF2": {"on_each_member's_sign": {"agree": 4, "disagree": 0}, "on_each_pair's_order": {"agree": 6, "disagree": 0}, "mean_difference": -0.695, "mean_absolute_difference_as_percent_of_the_mean_size": 9.4, "mean_absolute_difference_in_changes_between_members_as_percent_of_their_mean_size": 14.2}, "optB88-vdW against rev-vdW-DF2": {"on_each_member's_sign": {"agree": 4, "disagree": 0}, "on_each_pair's_order": {"agree": 6, "disagree": 0}, "mean_difference": 0.43, "mean_absolute_difference_as_percent_of_the_mean_size": 5.8, "mean_absolute_difference_in_changes_between_members_as_percent_of_their_mean_size": 8.8}, "RPBE against rev-vdW-DF2": {"on_each_member's_sign": {"agree": 4, "disagree": 0}, "on_each_pair's_order": {"agree": 6, "disagree": 0}, "mean_difference": 1.86, "mean_absolute_difference_as_percent_of_the_mean_size": 25.3, "mean_absolute_difference_in_changes_between_members_as_percent_of_their_mean_size": 22.0}}}]}